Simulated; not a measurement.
{"formula": "FeAu8", "space_group": "I4/mmm", "property": "Bader charges", "method": {"name": "r²SCAN, with Bader's analysis of the density", "program": "our DFT code", "known_error": "In our tests on over 100 crystals, our DFT code's and VASP's mean charges of an element differed by 0.01 e in the median, and by about 0.3 e at most, in perchlorates, where our DFT code's match a calculation with all the electrons."}, "notes": ["Sites are numbered by element in the order of the structure's list, and are given only where an element's atoms differ by 0.05 e or more.", "A Bader charge is not an oxidation state: in a salt it's usually smaller, and in an alloy it also counts how the atoms share the space.", "Our own script averages the atoms' charges, and gives any maximum of the density on a bond between two like atoms of a non-metal or metalloid to those atoms.", "Electrons between the atoms, as in an electride, count as an atom's unless the density has a maximum there.", "The values leave out spin–orbit coupling.", "The remaining notes are on the crystal's structure and ground state.", "r²SCAN puts the magnetic metals Cr, Fe and Co too low in energy beside many of their compounds, so one that has been made can seem unstable, most of all where that element is among its competing phases.", "r²SCAN can give a metal moments that are too large, or that the real one lacks, and can choose the wrong order."], "caution": "The crystal's structure or ground state is in some doubt; see the notes after the results.", "values": {"mean_charges_e": {"Fe": 0.88, "Au": -0.11}, "charges_of_unlike_sites_e": {"Au1": -0.14, "Au2": -0.08}, "mean_basin_volumes_Å3": {"Fe": 11.2, "Au": 17.9}}, "structure": {"cell": {"a": 8.783, "c": 4}, "sites": [["Fe", "2a", 0, 0, 0], ["Au", "8h", 0.3383, 0.3383, 0], ["Au", "8i", 0.3297, 0, 0]], "relaxed_in": "r²SCAN", "starting_structure": "a calculated one from the Alexandria database"}, "ground_state": {"method": "r²SCAN", "program": "our DFT code", "energy_above_hull_meV_per_atom": 43, "magnetic_order": "antiferromagnetic"}, "notes_on_the_results": {"notes": ["The remaining notes are on the crystal's structure and ground state.", "In its magnetic order, a distortion strains the crystal by up to 0.9% and shifts atoms by up to 0.02 Å, which is averaged out in the structure that is given."]}, "run_times": {"this_property": ["Our DFT code, r²SCAN single point with Bader charges (18 atoms, 300 k-points, spin-polarised): 77 s on 16 vCPUs (AMD EPYC)."]}}